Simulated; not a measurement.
{"formula": "Ba6PdAg", "space_group": "P-31c", "property": "relaxed structure and formation energy", "method": {"name": "r²SCAN", "program": "dft", "known_error": "On alloys and other crystals with few anions or none in our tests, it missed measured formation enthalpies by 0.05 eV per atom and volumes by 1.5% on average. Its competing phases and elements may have used any of our builds. Put on one zero, their energies agreed within 0.13 meV per atom in nine of ten, but about one magnetic run in fifty ended in another state."}, "notes": ["A learned potential took the relaxation's first steps, and DFT finished it. No distortion of lower symmetry was looked for, except any that an order of spins or orbitals brings, so the crystal may be unstable against one.", "The hull is built from a list of measured and predicted phases of these elements, in the same method. Most of those were relaxed by a learned potential and then loosely by DFT, which in a few left the potential's cell as it was.", "In our tests the cohesive energies of 22 transition metals missed by 0.4 eV per atom on average, and a compound carries its elements' errors in proportion.", "The states at the Fermi level are averaged over about 0.1 eV.", "The formation energy is relative to bcc Ba, fcc Pd (ferromagnetic in r²SCAN, unlike the real metal; the moments lower that metal by about 10 meV per Pd atom) and fcc Ag.", "Our list of phases has no other structure of this formula, so none was compared.", "r²SCAN can give a metal moments that are too large, or that the real one lacks, and can choose the wrong order."], "caution": "Some of these results are doubtful; see the notes after them.", "structure": {"cell": {"a": 8.02, "c": 15.393}, "sites": [["Ba", "12i", 0.0002, 0.3228, 0.6209], ["Pd", "2b", 0, 0, 0], ["Ag", "2c", "1/3", "2/3", 0.25]], "relaxed_in": "r²SCAN", "before_relaxation": {"source": "a calculated one from the Alexandria database", "space_group": "P-31c", "cell": {"a": 8.009, "c": 15.406}, "sites": [["Ba", "12i", 0.0029, 0.3252, 0.6215], ["Pd", "2b", 0, 0, 0], ["Ag", "2c", "1/3", "2/3", 0.25]]}}, "values": {"formation_energy_eV_per_atom": -0.231, "energy_above_hull_meV_per_atom": 14, "cohesive_energy_eV_per_atom": 2.63, "band_gap_eV": 0.0, "states_at_fermi_level_per_eV_per_atom": 0.71, "unenhanced_sommerfeld_coefficient_mJ_per_K2_per_mol_of_atoms": 1.68, "density_g_per_cm3": 4.02, "volume_Å3_per_atom": 53.59, "magnetic_order": "ferromagnetic", "kind_of_order_is_decided_in_this_method": false, "net_moment_μB_per_formula_unit": 0.36, "dimensions_of_bonding": 3, "is_polar": false, "nearest_neighbours_Å": {"Ba–Pd": 3.19, "Ba–Ag": 3.37}, "neighbours": {"Ba": "1 Pd at 3.19 Å and 1 Ag at 3.37 Å (Pd–Ba–Ag 133°)", "Pd": "6 Ba at 3.19 Å [octahedron]", "Ag": "6 Ba at 3.37 Å [octahedron]"}, "energy_above_that_mixture_meV_per_atom": 14}, "notes_on_the_results": {"notes": ["The relaxed crystal is itself among the listed phases, one from Alexandria.", "The magnetic order is undecided, since no order with opposed spins was tried."]}, "run_times": {"relaxation_and_ground_state": ["The learned potential PET-MAD, first guess at the structure, which DFT may not use (16 atoms): 14 s on 4 vCPUs (Intel Xeon).", "r²SCAN single point, 4 runs (16 atoms): from 13 s (48 k-points, light settings) to 92 s (48 k-points, spin-polarised, light settings) on 4 vCPUs (Intel Xeon 6975P-C), summing to 3.7 min.", "r²SCAN relaxation (16 atoms, 75 k-points, spin-polarised, 5 steps): 4.0 min on 4 vCPUs (Intel Xeon 6975P-C).", "r²SCAN relaxation, 3 runs (16 atoms): from 3 s (144 k-points, 2 steps) to 6 s (144 k-points, spin-polarised, 2 steps) on one H100 GPU, summing to 12 s.", "r²SCAN single point with band energies (16 atoms, 144 k-points, bands at 51 k-points, spin-polarised): 13 min on 4 vCPUs (Intel Xeon Platinum 8259CL).", "Together these used 84 vCPU-minutes and 12 s of an H100."]}}